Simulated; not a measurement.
{"formula": "C36H30Ge2O2", "space_group": "P-1", "property": "Bader charges", "method": {"name": "r²SCAN+rVV10, with Bader's analysis of the density", "program": "our DFT code", "known_error": "In our tests on over 100 crystals, our DFT code's and VASP's mean charges of an element differed by 0.01 e in the median, and by about 0.3 e at most, in perchlorates, where our DFT code's match a calculation with all the electrons."}, "notes": ["Sites are numbered by element in the order of the structure's list, and are given only where an element's atoms differ by 0.05 e or more.", "A Bader charge is not an oxidation state: in a salt it's usually smaller, and in an alloy it also counts how the atoms share the space.", "Our own script averages the atoms' charges, and gives any maximum of the density on a bond between two like atoms of a non-metal or metalloid to those atoms.", "The remaining notes are on the crystal's structure and ground state.", "In a crystal of molecules, the gap in r²SCAN+rVV10 was typically 35 to 45% narrower than by G₀W₀ in our tests."], "structure": {"cell": {"a": 8.47, "b": 9.434, "c": 11.097, "alpha": 65.43, "beta": 88.66, "gamma": 66.56}, "sites": [["Ge", "2i", 0.1739, 0.3679, 0.183], ["H", "2i", 0.0433, 0.2542, 0.8881], ["H", "2i", 0.043, 0.4496, 0.4127], ["H", "2i", 0.0251, 0.9718, 0.1243], ["H", "2i", 0.0467, 0.8204, 0.789], ["H", "2i", 0.1593, 0.6237, 0.4323], ["H", "2i", 0.1902, 0.251, 0.7003], ["H", "2i", 0.2422, 0.8981, 0.632], ["H", "2i", 0.3003, 0.7957, 0.4545], ["H", "2i", 0.2802, 0.0035, 0.9277], ["H", "2i", 0.3296, 0.9082, 0.1972], ["H", "2i", 0.3565, 0.0299, 0.4236], ["H", "2i", 0.3731, 0.2338, 0.5248], ["H", "2i", 0.453, 0.2597, 0.0216], ["H", "2i", 0.4341, 0.3845, 0.7375], ["H", "2i", 0.4975, 0.3904, 0.2518], ["C", "2i", 0.0121, 0.3192, 0.3016], ["C", "2i", 0.0204, 0.6258, 0.5977], ["C", "2i", 0.0698, 0.7781, 0.7103], ["C", "2i", 0.0897, 0.7172, 0.1458], ["C", "2i", 0.1286, 0.8443, 0.152], ["C", "2i", 0.1334, 0.6664, 0.5106], ["C", "2i", 0.1812, 0.8205, 0.6226], ["C", "2i", 0.2133, 0.764, 0.5231], ["C", "2i", 0.222, 0.5522, 0.1818], ["C", "2i", 0.2997, 0.8084, 0.1934], ["C", "2i", 0.3085, 0.1353, 0.7225], ["C", "2i", 0.3585, 0.9966, 0.8499], ["C", "2i", 0.386, 0.1634, 0.2197], ["C", "2i", 0.3931, 0.5174, 0.2239], ["C", "2i", 0.4323, 0.6446, 0.2297], ["C", "2i", 0.4108, 0.1254, 0.6239], ["C", "2i", 0.437, 0.0233, 0.3469], ["C", "2i", 0.49, 0.1525, 0.1213], ["O", "2i", 0.0806, 0.4202, 0.0163]], "relaxed_in": "r²SCAN+rVV10", "starting_structure": "a measured one from the Crystallography Open Database"}, "values": {"mean_charges_e": {"Ge": 1.79, "H": 0.05, "C": -0.11, "O": -0.67}, "charges_of_unlike_sites_e": {"C1": -0.4, "C2": -0.05, "C3": -0.03, "C4": -0.05, "C5": -0.05, "C6": -0.04, "C7": -0.04, "C8": -0.04, "C9": -0.41, "C10": -0.05, "C11": -0.04, "C12": -0.04, "C13": -0.41, "C14": -0.05, "C15": -0.04, "C16": -0.05, "C17": -0.06, "C18": -0.04}, "mean_basin_volumes_Å3": {"Ge": 11.0, "H": 6.9, "C": 12.0, "O": 15.9}}, "ground_state": {"method": "r²SCAN+rVV10", "program": "our DFT code", "energy_above_hull_meV_per_atom": 232, "magnetic_order": "none"}, "notes_on_the_results": {"notes": ["The basins leave out 5% of the cell, where the density is under 0.001 electrons per bohr³."]}, "run_times": {"this_property": ["Our DFT code, r²SCAN+rVV10 single point with Bader charges (70 atoms, 60 k-points): 56 s on 16 vCPUs (AMD EPYC)."]}}